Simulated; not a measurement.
{"material": "amorphous Si₀.₉Ti₀.₁O₁.₂₂N₀.₅₂ on 4H-SiC", "family": "amorphous insulators on GaN and silicon carbide", "design": {"channel": "4H-SiC", "host": "Si", "guest": "Ti", "share": 0.1, "nitrogen": 0.3}, "what": "one periodic stack of amorphous Si₀.₉Ti₀.₁O₁.₂₂N₀.₅₂ and 4H-SiC(0001), with two interfaces", "formula": "Ti4C120H24N24O56Si156", "method": "Quenched from the melt with the learned potential PET-MAD, and partly relaxed in r²SCAN with the channel's inner planes held. The barriers use this stack's line-up, HSE06 edges for the channel, and dielectric-dependent PBE0 edges for the vibrating glass. The channel is two mirrored halves, whose backs are capped with hydrogen and face each other across a gap.", "check_against_measurements": {"summary": "Barriers for holes were compared with 18 photoemission values from three groups, mostly of simple oxides on GaN. A change of insulator within one group's values was 0.63 eV off, against 1.03 eV for predicting no change, but among the metal oxides alone it was hardly better than predicting no change. Barriers for electrons failed the same check (1.6 eV off, no better than no change), and oxynitrides, the interface's own dipole and the other properties are unchecked.", "properties": {"barrier for holes": {"bar": "missed, with an error in a change of 0.63 eV, where 0.5 was allowed and predicting no change gives 1.03", "least_change_taken_as_resolved": "0.65 eV"}}, "failed": {"barrier for electrons": "an error in a change of 1.63 eV, against a bar of 0.50 and 1.60 for predicting no change"}}, "known_limit": "Against 12 measured cases on GaN and SiC, ten of this method's conduction edges were within about 0.8 eV, as often high as low. MgO's was about 3 eV too low, and that of an oxide of Al and Ti 1.5 eV too high. So a change in the barrier for electrons between insulators was no better than predicting none.", "caveats": ["By our own rule, a cell is partly crystallised if its cations' strongest Bragg peak is over half a perfect crystal's. Glassy ones have 0.15 to 0.4 of it, and some lie between.", "The hybrid's gaps of these glasses can miss those of real films by about 2 eV either way. Silica's is 9.9 eV against a measured 8.9 (Afanas'ev and Stesmans, 2000), and MgO's barriers on GaN are 2.3 eV for holes and 0.1 for electrons, against a measured 1.2 and 2.8 (Supardan and colleagues, 2019)."], "against_photoemission": "This very pair wasn't compared. In the check's SiO₂ on 4H-SiC, the insulator's conduction edge over the channel's valence edge is 0.13 eV above one group's measured value, and the barrier for holes is 0.88 eV above one group's measured value. Nitrogen moves the valence edge, and this design may miss by another amount.", "quench_ps": 13.8, "partly_crystallised": false, "strongest_bragg_peak_of_the_cations": 0.215, "barriers_ev": {"electrons": 1.683, "holes": 1.514}, "r2scan_gap_at_one_k_point_ev": 1.307, "largest_force_left_ev_angstrom": 0.064, "structure_from_learned_potential": {"lattice_angstrom": [[9.228, 5.328, 0.0], [-9.228, 5.328, 0.0], [0.0, 0.0, 44.724]], "sites_fractional": [["Si", 0.0064, 0.5054, 0.6147], ["Si", 0.1726, 0.8367, 0.6133], ["Si", 0.0075, 0.0013, 0.6153], ["Si", 0.1666, 0.3344, 0.6114], ["Si", 0.3376, 0.6721, 0.6124], ["Si", 0.3349, 0.1714, 0.6125], ["Si", 0.4942, 0.4974, 0.6129], ["Si", 0.6639, 0.8352, 0.6154], ["Si", 0.5032, 0.0105, 0.6112], ["Si", 0.6697, 0.3414, 0.6112], ["Si", 0.8324, 0.6666, 0.6129], ["Si", 0.8338, 0.172, 0.615], ["C", 0.1697, 0.6701, 0.5992], ["C", 0.334, 0.0044, 0.5982], ["C", 0.1664, 0.1672, 0.5981], ["C", 0.3331, 0.5033, 0.5981], ["C", 0.5038, 0.8406, 0.5988], ["C", 0.5004, 0.3362, 0.598], ["C", 0.664, 0.668, 0.6003], ["C", 0.8364, 0.0018, 0.6026], ["C", 0.6711, 0.1734, 0.5978], ["C", 0.8392, 0.505, 0.5987], ["C", 0.0018, 0.8338, 0.6], ["C", 0.0002, 0.3361, 0.5998], ["Si", 0.1668, 0.6671, 0.5567], ["Si", 0.3332, 0.0008, 0.5562], ["Si", 0.1662, 0.1661, 0.5563], ["Si", 0.3334, 0.5006, 0.5562], ["Si", 0.501, 0.8347, 0.5566], ["Si", 0.4996, 0.3335, 0.5561], ["Si", 0.6658, 0.6669, 0.5571], ["Si", 0.834, 0.0003, 0.5579], ["Si", 0.6678, 0.1679, 0.5562], ["Si", 0.835, 0.501, 0.5565], ["Si", 0.0004, 0.8335, 0.5571], ["Si", 0.9994, 0.3338, 0.5569], ["C", 0.1667, 0.5, 0.5425], ["C", 0.3333, 0.8333, 0.5425], ["C", 0.1667, 1.0, 0.5425], ["C", 0.3333, 0.3333, 0.5425], ["C", 0.5, 0.6667, 0.5425], ["C", 0.5, 0.1667, 0.5425], ["C", 0.6667, 0.5, 0.5425], ["C", 0.8333, 0.8333, 0.5425], ["C", 0.6667, 1.0, 0.5425], ["C", 0.8333, 0.3333, 0.5425], ["C", 0.0, 0.6667, 0.5425], ["C", 0.0, 0.1667, 0.5425], ["Si", 0.1667, 0.5, 0.5001], ["Si", 0.3333, 0.8333, 0.5001], ["Si", 0.1667, 1.0, 0.5001], ["Si", 0.3333, 0.3333, 0.5001], ["Si", 0.5, 0.6667, 0.5001], ["Si", 0.5, 0.1667, 0.5001], ["Si", 0.6667, 0.5, 0.5001], ["Si", 0.8333, 0.8333, 0.5001], ["Si", 0.6667, 1.0, 0.5001], ["Si", 0.8333, 0.3333, 0.5001], ["Si", 0.0, 0.6667, 0.5001], ["Si", 0.0, 0.1667, 0.5001], ["C", 0.1667, 0.6667, 0.486], ["C", 0.3333, 0.0, 0.486], ["C", 0.1667, 0.1667, 0.486], ["C", 0.3333, 0.5, 0.486], ["C", 0.5, 0.8333, 0.486], ["C", 0.5, 0.3333, 0.486], ["C", 0.6667, 0.6667, 0.486], ["C", 0.8333, 0.0, 0.486], ["C", 0.6667, 0.1667, 0.486], ["C", 0.8333, 0.5, 0.486], ["C", 0.0, 0.8333, 0.486], ["C", 0.0, 0.3333, 0.486], ["Si", 0.1667, 0.6667, 0.4438], ["Si", 0.3333, 0.0, 0.4438], ["Si", 0.1667, 0.1667, 0.4438], ["Si", 0.3333, 0.5, 0.4438], ["Si", 0.5, 0.8333, 0.4438], ["Si", 0.5, 0.3333, 0.4438], ["Si", 0.6667, 0.6667, 0.4438], ["Si", 0.8333, 0.0, 0.4438], ["Si", 0.6667, 0.1667, 0.4438], ["Si", 0.8333, 0.5, 0.4438], ["Si", 0.0, 0.8333, 0.4438], ["Si", 0.0, 0.3333, 0.4438], ["C", 1.0, 0.5, 0.4299], ["C", 0.1667, 0.8333, 0.4299], ["C", 0.0, 0.0, 0.4299], ["C", 0.1667, 0.3333, 0.4299], ["C", 0.3333, 0.6667, 0.4299], ["C", 0.3333, 0.1667, 0.4299], ["C", 0.5, 0.5, 0.4299], ["C", 0.6667, 0.8333, 0.4299], ["C", 0.5, 1.0, 0.4299], ["C", 0.6667, 0.3333, 0.4299], ["C", 0.8333, 0.6667, 0.4299], ["C", 0.8333, 0.1667, 0.4299], ["Si", 1.0, 0.5, 0.3875], ["Si", 0.1667, 0.8333, 0.3875], ["Si", 0.0, 0.0, 0.3875], ["Si", 0.1667, 0.3333, 0.3875], ["Si", 0.3333, 0.6667, 0.3875], ["Si", 0.3333, 0.1667, 0.3875], ["Si", 0.5, 0.5, 0.3875], ["Si", 0.6667, 0.8333, 0.3875], ["Si", 0.5, 1.0, 0.3875], ["Si", 0.6667, 0.3333, 0.3875], ["Si", 0.8333, 0.6667, 0.3875], ["Si", 0.8333, 0.1667, 0.3875], ["C", 0.1667, 0.6667, 0.3734], ["C", 0.3333, 0.0, 0.3734], ["C", 0.1667, 0.1667, 0.3734], ["C", 0.3333, 0.5, 0.3734], ["C", 0.5, 0.8333, 0.3734], ["C", 0.5, 0.3333, 0.3734], ["C", 0.6667, 0.6667, 0.3734], ["C", 0.8333, 0.0, 0.3734], ["C", 0.6667, 0.1667, 0.3734], ["C", 0.8333, 0.5, 0.3734], ["C", 0.0, 0.8333, 0.3734], ["C", 0.0, 0.3333, 0.3734], ["H", 0.1667, 0.6667, 0.3495], ["H", 0.3333, 0.0, 0.3495], ["H", 0.1667, 0.1667, 0.3495], ["H", 0.3333, 0.5, 0.3495], ["H", 0.5, 0.8333, 0.3495], ["H", 0.5, 0.3333, 0.3495], ["H", 0.6667, 0.6667, 0.3495], ["H", 0.8333, 0.0, 0.3495], ["H", 0.6667, 0.1667, 0.3495], ["H", 0.8333, 0.5, 0.3495], ["H", 0.0, 0.8333, 0.3495], ["H", 0.0, 0.3333, 0.3495], ["Si", 0.0068, 0.5104, 0.9947], ["Si", 0.1671, 0.8365, 0.0025], ["Si", 0.9968, 0.0031, 0.0006], ["Si", 0.1719, 0.3329, 0.001], ["Si", 0.3362, 0.6661, 0.0004], ["Si", 0.3314, 0.1662, 0.0024], ["Si", 0.5025, 0.505, 0.9984], ["Si", 0.6708, 0.8347, 0.0023], ["Si", 0.4955, 0.0024, 0.0009], ["Si", 0.6674, 0.3365, 0.9994], ["Si", 0.8327, 0.6705, 0.0003], ["Si", 0.8277, 0.1639, 0.0017], ["C", 0.1685, 0.6677, 0.013], ["C", 0.3325, 0.0014, 0.0167], ["C", 0.1645, 0.1656, 0.0151], ["C", 0.3354, 0.5005, 0.0146], ["C", 0.5017, 0.836, 0.0133], ["C", 0.5005, 0.3369, 0.0131], ["C", 0.6663, 0.6667, 0.015], ["C", 0.8335, 0.002, 0.0163], ["C", 0.6641, 0.1692, 0.0142], ["C", 0.838, 0.5034, 0.0119], ["C", 0.9989, 0.8363, 0.014], ["C", 0.0012, 0.3374, 0.0104], ["Si", 0.1662, 0.6657, 0.056], ["Si", 0.3333, 0.0002, 0.0576], ["Si", 0.166, 0.1662, 0.057], ["Si", 0.3342, 0.5001, 0.0565], ["Si", 0.5001, 0.8338, 0.0563], ["Si", 0.5005, 0.3345, 0.056], ["Si", 0.6663, 0.6662, 0.0567], ["Si", 0.8335, 0.0001, 0.0574], ["Si", 0.6658, 0.1671, 0.0565], ["Si", 0.835, 0.5006, 0.0554], ["Si", 0.9995, 0.8341, 0.0565], ["Si", 0.0004, 0.3352, 0.0553], ["C", 0.1667, 0.5, 0.0703], ["C", 0.3333, 0.8333, 0.0703], ["C", 0.1667, 1.0, 0.0703], ["C", 0.3333, 0.3333, 0.0703], ["C", 0.5, 0.6667, 0.0703], ["C", 0.5, 0.1667, 0.0703], ["C", 0.6667, 0.5, 0.0703], ["C", 0.8333, 0.8333, 0.0703], ["C", 0.6667, 1.0, 0.0703], ["C", 0.8333, 0.3333, 0.0703], ["C", 0.0, 0.6667, 0.0703], ["C", 0.0, 0.1667, 0.0703], ["Si", 0.1667, 0.5, 0.1126], ["Si", 0.3333, 0.8333, 0.1126], ["Si", 0.1667, 1.0, 0.1126], ["Si", 0.3333, 0.3333, 0.1126], ["Si", 0.5, 0.6667, 0.1126], ["Si", 0.5, 0.1667, 0.1126], ["Si", 0.6667, 0.5, 0.1126], ["Si", 0.8333, 0.8333, 0.1126], ["Si", 0.6667, 1.0, 0.1126], ["Si", 0.8333, 0.3333, 0.1126], ["Si", 0.0, 0.6667, 0.1126], ["Si", 0.0, 0.1667, 0.1126], ["C", 0.1667, 0.6667, 0.1267], ["C", 0.3333, 0.0, 0.1267], ["C", 0.1667, 0.1667, 0.1267], ["C", 0.3333, 0.5, 0.1267], ["C", 0.5, 0.8333, 0.1267], ["C", 0.5, 0.3333, 0.1267], ["C", 0.6667, 0.6667, 0.1267], ["C", 0.8333, 0.0, 0.1267], ["C", 0.6667, 0.1667, 0.1267], ["C", 0.8333, 0.5, 0.1267], ["C", 0.0, 0.8333, 0.1267], ["C", 0.0, 0.3333, 0.1267], ["Si", 0.1667, 0.6667, 0.1689], ["Si", 0.3333, 0.0, 0.1689], ["Si", 0.1667, 0.1667, 0.1689], ["Si", 0.3333, 0.5, 0.1689], ["Si", 0.5, 0.8333, 0.1689], ["Si", 0.5, 0.3333, 0.1689], ["Si", 0.6667, 0.6667, 0.1689], ["Si", 0.8333, 0.0, 0.1689], ["Si", 0.6667, 0.1667, 0.1689], ["Si", 0.8333, 0.5, 0.1689], ["Si", 0.0, 0.8333, 0.1689], ["Si", 0.0, 0.3333, 0.1689], ["C", 1.0, 0.5, 0.1828], ["C", 0.1667, 0.8333, 0.1828], ["C", 0.0, 0.0, 0.1828], ["C", 0.1667, 0.3333, 0.1828], ["C", 0.3333, 0.6667, 0.1828], ["C", 0.3333, 0.1667, 0.1828], ["C", 0.5, 0.5, 0.1828], ["C", 0.6667, 0.8333, 0.1828], ["C", 0.5, 1.0, 0.1828], ["C", 0.6667, 0.3333, 0.1828], ["C", 0.8333, 0.6667, 0.1828], ["C", 0.8333, 0.1667, 0.1828], ["Si", 1.0, 0.5, 0.2252], ["Si", 0.1667, 0.8333, 0.2252], ["Si", 0.0, 0.0, 0.2252], ["Si", 0.1667, 0.3333, 0.2252], ["Si", 0.3333, 0.6667, 0.2252], ["Si", 0.3333, 0.1667, 0.2252], ["Si", 0.5, 0.5, 0.2252], ["Si", 0.6667, 0.8333, 0.2252], ["Si", 0.5, 1.0, 0.2252], ["Si", 0.6667, 0.3333, 0.2252], ["Si", 0.8333, 0.6667, 0.2252], ["Si", 0.8333, 0.1667, 0.2252], ["C", 0.1667, 0.6667, 0.2393], ["C", 0.3333, 0.0, 0.2393], ["C", 0.1667, 0.1667, 0.2393], ["C", 0.3333, 0.5, 0.2393], ["C", 0.5, 0.8333, 0.2393], ["C", 0.5, 0.3333, 0.2393], ["C", 0.6667, 0.6667, 0.2393], ["C", 0.8333, 0.0, 0.2393], ["C", 0.6667, 0.1667, 0.2393], ["C", 0.8333, 0.5, 0.2393], ["C", 0.0, 0.8333, 0.2393], ["C", 0.0, 0.3333, 0.2393], ["H", 0.1667, 0.6667, 0.2632], ["H", 0.3333, 0.0, 0.2632], ["H", 0.1667, 0.1667, 0.2632], ["H", 0.3333, 0.5, 0.2632], ["H", 0.5, 0.8333, 0.2632], ["H", 0.5, 0.3333, 0.2632], ["H", 0.6667, 0.6667, 0.2632], ["H", 0.8333, 0.0, 0.2632], ["H", 0.6667, 0.1667, 0.2632], ["H", 0.8333, 0.5, 0.2632], ["H", 0.0, 0.8333, 0.2632], ["H", 0.0, 0.3333, 0.2632], ["N", 0.881, 0.5238, 0.6968], ["O", 0.8335, 0.6589, 0.745], ["O", 0.0923, 0.9404, 0.8425], ["O", 0.9255, 0.8088, 0.7952], ["O", 0.6029, 0.89, 0.804], ["O", 0.1991, 0.4051, 0.8596], ["O", 0.8473, 0.9387, 0.8332], ["O", 0.6705, 0.3393, 0.9631], ["O", 0.7731, 0.9774, 0.9158], ["Si", 0.9846, 0.9462, 0.8173], ["Si", 0.3455, 0.1583, 0.8994], ["O", 0.0381, 0.9937, 0.6518], ["Ti", 0.6195, 0.5201, 0.8351], ["O", 0.2889, 0.4693, 0.9168], ["N", 0.7001, 0.0995, 0.7552], ["Si", 0.824, 0.0034, 0.9503], ["O", 0.3166, 0.1412, 0.9662], ["Si", 0.3378, 0.8791, 0.8992], ["Si", 0.3142, 0.3278, 0.664], ["O", 0.4643, 0.0039, 0.9649], ["N", 0.3482, 0.69, 0.6503], ["O", 0.0027, 0.4615, 0.8356], ["Si", 0.4076, 0.5025, 0.72], ["Si", 0.3449, 0.7846, 0.7256], ["Si", 0.7647, 0.5115, 0.7246], ["O", 0.1588, 0.024, 0.7559], ["N", 0.6711, 0.3466, 0.6498], ["N", 0.8957, 0.2197, 0.8712], ["O", 0.9748, 0.0147, 0.9636], ["Si", 0.2806, 0.7779, 0.6717], ["O", 0.5175, 0.3143, 0.816], ["Si", 0.911, 0.2871, 0.9071], ["N", 0.2881, 0.9945, 0.9155], ["O", 0.7753, 0.9211, 0.7594], ["Si", 0.2098, 0.8877, 0.8367], ["O", 0.6469, 0.9094, 0.8644], ["O", 0.2054, 0.3268, 0.9654], ["N", 0.0105, 0.3544, 0.701], ["Si", 0.9583, 0.5817, 0.8274], ["N", 0.5178, 0.9561, 0.9029], ["O", 0.2765, 0.8697, 0.743], ["N", 0.3207, 0.1753, 0.6517], ["Si", 0.8526, 0.2015, 0.6895], ["O", 0.468, 0.7995, 0.7514], ["O", 0.9988, 0.6804, 0.9064], ["Si", 0.0331, 0.5197, 0.6888], ["N", 0.5133, 0.5309, 0.9599], ["O", 0.4615, 0.4675, 0.6493], ["N", 0.2387, 0.2347, 0.903], ["Si", 0.6497, 0.186, 0.663], ["O", 0.6032, 0.1634, 0.8466], ["Si", 0.4189, 0.5962, 0.9404], ["O", 0.8937, 0.5505, 0.7942], ["O", 0.4683, 0.4474, 0.8675], ["Si", 0.7524, 0.5035, 0.6707], ["O", 0.7978, 0.1259, 0.9661], ["Si", 0.2808, 0.02, 0.7352], ["Ti", 0.5071, 0.3424, 0.7665], ["Si", 0.1481, 0.1584, 0.7699], ["O", 0.0655, 0.102, 0.8016], ["N", 0.189, 0.6657, 0.7019], ["O", 0.8237, 0.6788, 0.9642], ["O", 0.2181, 0.0108, 0.7011], ["Si", 0.8537, 0.0815, 0.7428], ["O", 0.1143, 0.7278, 0.8235], ["Si", 0.1727, 0.2951, 0.9306], ["O", 0.2517, 0.7244, 0.9176], ["O", 0.0265, 0.5188, 0.6512], ["N", 0.2878, 0.3438, 0.701], ["N", 0.8232, 0.5754, 0.8526], ["Si", 0.4984, 0.7574, 0.674], ["O", 0.8499, 0.0657, 0.7065], ["Si", 0.3138, 0.3952, 0.8815], ["O", 0.6422, 0.8238, 0.6526], ["Ti", 0.6856, 0.1188, 0.8762], ["O", 0.7274, 0.5012, 0.9146], ["O", 0.4956, 0.2642, 0.9164], ["O", 0.0274, 0.5367, 0.9569], ["O", 0.513, 0.0449, 0.6475], ["O", 0.699, 0.8454, 0.9655], ["Si", 0.6311, 0.1985, 0.7361], ["O", 0.3113, 0.2838, 0.7755], ["Si", 0.675, 0.8533, 0.8321], ["O", 0.665, 0.5634, 0.7949], ["Si", 0.6091, 0.8661, 0.901], ["N", 0.5447, 0.7036, 0.9162], ["O", 0.648, 0.4998, 0.698], ["Si", 0.4595, 0.1636, 0.8341], ["N", 0.0422, 0.2034, 0.748], ["Si", 0.6586, 0.3314, 0.9271], ["O", 0.1751, 0.3282, 0.6478], ["O", 0.1783, 0.8523, 0.9662], ["Si", 0.0814, 0.6033, 0.9217], ["Si", 0.8461, 0.6285, 0.8895], ["O", 0.4951, 0.646, 0.6995], ["O", 0.8148, 0.6453, 0.6492], ["Si", 0.6198, 0.9194, 0.7673], ["Si", 0.3152, 0.9982, 0.9524], ["O", 0.3417, 0.6522, 0.964], ["O", 0.2801, 0.8573, 0.8656], ["N", 0.8073, 0.1798, 0.6527], ["N", 0.6894, 0.1978, 0.6999], ["N", 0.4524, 0.1569, 0.7437], ["Ti", 0.6921, 0.6565, 0.9351], ["N", 0.4427, 0.8645, 0.6937], ["O", 0.608, 0.6827, 0.8378], ["N", 0.1982, 0.8577, 0.6523], ["O", 0.9999, 0.2329, 0.9287], ["N", 0.6969, 0.3727, 0.7494], ["Si", 0.1403, 0.3408, 0.7213], ["Si", 0.1905, 0.0077, 0.6657], ["O", 0.7981, 0.7438, 0.8993], ["O", 0.3458, 0.0131, 0.8172], ["O", 0.2638, 0.4943, 0.7377], ["O", 0.5115, 0.4899, 0.7445], ["Si", 0.0389, 0.3904, 0.863], ["Si", 0.8304, 0.65, 0.7806], ["N", 0.7406, 0.2475, 0.9125], ["O", 0.37, 0.1574, 0.864], ["N", 0.0365, 0.46, 0.8986]]}, "structure_after_r2scan": {"lattice_angstrom": [[9.228, 5.328, 0.0], [-9.228, 5.328, 0.0], [0.0, 0.0, 44.724]], "sites_fractional": [["Si", 0.0054, 0.5017, 0.6143], ["Si", 0.1712, 0.8327, 0.6129], ["Si", 0.0065, 0.9975, 0.6149], ["Si", 0.1659, 0.3313, 0.6112], ["Si", 0.3362, 0.6682, 0.6119], ["Si", 0.3334, 0.1673, 0.6122], ["Si", 0.4929, 0.4934, 0.6126], ["Si", 0.6622, 0.8308, 0.6152], ["Si", 0.502, 0.0068, 0.611], ["Si", 0.6685, 0.3376, 0.6109], ["Si", 0.8309, 0.6626, 0.6128], ["Si", 0.8328, 0.168, 0.6146], ["C", 0.1684, 0.6665, 0.5988], ["C", 0.333, 0.0009, 0.5979], ["C", 0.1655, 0.1643, 0.5978], ["C", 0.3324, 0.5001, 0.5978], ["C", 0.5029, 0.8376, 0.5986], ["C", 0.4996, 0.3328, 0.5978], ["C", 0.6632, 0.6647, 0.6002], ["C", 0.8353, 0.9983, 0.6025], ["C", 0.6701, 0.1699, 0.5976], ["C", 0.8382, 0.5016, 0.5985], ["C", 0.0002, 0.83, 0.5998], ["C", 0.9995, 0.333, 0.5997], ["Si", 0.1665, 0.6665, 0.5566], ["Si", 0.333, 0.0003, 0.5562], ["Si", 0.166, 0.1656, 0.5563], ["Si", 0.3333, 0.5001, 0.5562], ["Si", 0.501, 0.8343, 0.5566], ["Si", 0.4994, 0.3329, 0.5561], ["Si", 0.6655, 0.6662, 0.5572], ["Si", 0.8338, 0.9995, 0.5579], ["Si", 0.6676, 0.1674, 0.5561], ["Si", 0.8349, 0.5003, 0.5565], ["Si", 0.0001, 0.8327, 0.5571], ["Si", 0.9994, 0.3332, 0.557], ["C", 0.1667, 0.5, 0.5425], ["C", 0.3333, 0.8333, 0.5425], ["C", 0.1667, 1.0, 0.5425], ["C", 0.3333, 0.3333, 0.5425], ["C", 0.5, 0.6667, 0.5425], ["C", 0.5, 0.1667, 0.5425], ["C", 0.6667, 0.5, 0.5425], ["C", 0.8333, 0.8333, 0.5425], ["C", 0.6667, 1.0, 0.5425], ["C", 0.8333, 0.3333, 0.5425], ["C", 0.0, 0.6667, 0.5425], ["C", 0.0, 0.1667, 0.5425], ["Si", 0.1667, 0.5, 0.5001], ["Si", 0.3333, 0.8333, 0.5001], ["Si", 0.1667, 1.0, 0.5001], ["Si", 0.3333, 0.3333, 0.5001], ["Si", 0.5, 0.6667, 0.5001], ["Si", 0.5, 0.1667, 0.5001], ["Si", 0.6667, 0.5, 0.5001], ["Si", 0.8333, 0.8333, 0.5001], ["Si", 0.6667, 1.0, 0.5001], ["Si", 0.8333, 0.3333, 0.5001], ["Si", 0.0, 0.6667, 0.5001], ["Si", 0.0, 0.1667, 0.5001], ["C", 0.1667, 0.6667, 0.486], ["C", 0.3333, 0.0, 0.486], ["C", 0.1667, 0.1667, 0.486], ["C", 0.3333, 0.5, 0.486], ["C", 0.5, 0.8333, 0.486], ["C", 0.5, 0.3333, 0.486], ["C", 0.6667, 0.6667, 0.486], ["C", 0.8333, 0.0, 0.486], ["C", 0.6667, 0.1667, 0.486], ["C", 0.8333, 0.5, 0.486], ["C", 0.0, 0.8333, 0.486], ["C", 0.0, 0.3333, 0.486], ["Si", 0.1667, 0.6667, 0.4438], ["Si", 0.3333, 0.0, 0.4438], ["Si", 0.1667, 0.1667, 0.4438], ["Si", 0.3333, 0.5, 0.4438], ["Si", 0.5, 0.8333, 0.4438], ["Si", 0.5, 0.3333, 0.4438], ["Si", 0.6667, 0.6667, 0.4438], ["Si", 0.8333, 0.0, 0.4438], ["Si", 0.6667, 0.1667, 0.4438], ["Si", 0.8333, 0.5, 0.4438], ["Si", 0.0, 0.8333, 0.4438], ["Si", 0.0, 0.3333, 0.4438], ["C", 1.0, 0.5, 0.4299], ["C", 0.1667, 0.8333, 0.4299], ["C", 0.0, 0.0, 0.4299], ["C", 0.1667, 0.3333, 0.4299], ["C", 0.3333, 0.6667, 0.4299], ["C", 0.3333, 0.1667, 0.4299], ["C", 0.5, 0.5, 0.4299], ["C", 0.6667, 0.8333, 0.4299], ["C", 0.5, 1.0, 0.4299], ["C", 0.6667, 0.3333, 0.4299], ["C", 0.8333, 0.6667, 0.4299], ["C", 0.8333, 0.1667, 0.4299], ["Si", 1.0, 0.5, 0.3875], ["Si", 0.1667, 0.8333, 0.3875], ["Si", 0.0, 0.0, 0.3875], ["Si", 0.1667, 0.3333, 0.3875], ["Si", 0.3333, 0.6667, 0.3875], ["Si", 0.3333, 0.1667, 0.3875], ["Si", 0.5, 0.5, 0.3875], ["Si", 0.6667, 0.8333, 0.3875], ["Si", 0.5, 1.0, 0.3875], ["Si", 0.6667, 0.3333, 0.3875], ["Si", 0.8333, 0.6667, 0.3875], ["Si", 0.8333, 0.1667, 0.3875], ["C", 0.1667, 0.6667, 0.3734], ["C", 0.3333, 0.0, 0.3734], ["C", 0.1667, 0.1667, 0.3734], ["C", 0.3333, 0.5, 0.3734], ["C", 0.5, 0.8333, 0.3734], ["C", 0.5, 0.3333, 0.3734], ["C", 0.6667, 0.6667, 0.3734], ["C", 0.8333, 0.0, 0.3734], ["C", 0.6667, 0.1667, 0.3734], ["C", 0.8333, 0.5, 0.3734], ["C", 0.0, 0.8333, 0.3734], ["C", 0.0, 0.3333, 0.3734], ["H", 0.1667, 0.6667, 0.3495], ["H", 0.3333, 0.0, 0.3495], ["H", 0.1667, 0.1667, 0.3495], ["H", 0.3333, 0.5, 0.3495], ["H", 0.5, 0.8333, 0.3495], ["H", 0.5, 0.3333, 0.3495], ["H", 0.6667, 0.6667, 0.3495], ["H", 0.8333, 0.0, 0.3495], ["H", 0.6667, 0.1667, 0.3495], ["H", 0.8333, 0.5, 0.3495], ["H", 0.0, 0.8333, 0.3495], ["H", 0.0, 0.3333, 0.3495], ["Si", 0.0049, 0.5065, 0.9946], ["Si", 0.1652, 0.8332, 0.0021], ["Si", 0.9959, 0.0006, 0.0003], ["Si", 0.1701, 0.3304, 0.0007], ["Si", 0.3347, 0.6634, 0.9999], ["Si", 0.3297, 0.1633, 0.0018], ["Si", 0.5011, 0.5022, 0.9981], ["Si", 0.6696, 0.8326, 0.0019], ["Si", 0.4942, 0.9996, 0.0005], ["Si", 0.6663, 0.3335, 0.999], ["Si", 0.8314, 0.6676, 0.9998], ["Si", 0.8265, 0.1612, 0.0011], ["C", 0.1673, 0.6651, 0.0128], ["C", 0.3311, 0.9989, 0.0164], ["C", 0.1638, 0.1638, 0.0148], ["C", 0.3337, 0.4983, 0.0143], ["C", 0.5003, 0.8334, 0.013], ["C", 0.4993, 0.3338, 0.0127], ["C", 0.6655, 0.6649, 0.0147], ["C", 0.8326, 1.0, 0.0161], ["C", 0.6633, 0.1668, 0.0139], ["C", 0.8364, 0.5008, 0.0117], ["C", 0.9978, 0.8338, 0.0138], ["C", 0.9998, 0.3345, 0.0103], ["Si", 0.1662, 0.6653, 0.0558], ["Si", 0.3331, 0.9999, 0.0573], ["Si", 0.1658, 0.1656, 0.0567], ["Si", 0.334, 0.4997, 0.0562], ["Si", 0.4999, 0.8333, 0.056], ["Si", 0.5, 0.3339, 0.0557], ["Si", 0.6661, 0.6659, 0.0565], ["Si", 0.8334, 0.9998, 0.0572], ["Si", 0.6655, 0.1666, 0.0562], ["Si", 0.8347, 0.5002, 0.0552], ["Si", 0.9992, 0.8337, 0.0563], ["Si", 0.0, 0.3345, 0.0551], ["C", 0.1667, 0.5, 0.0703], ["C", 0.3333, 0.8333, 0.0703], ["C", 0.1667, 1.0, 0.0703], ["C", 0.3333, 0.3333, 0.0703], ["C", 0.5, 0.6667, 0.0703], ["C", 0.5, 0.1667, 0.0703], ["C", 0.6667, 0.5, 0.0703], ["C", 0.8333, 0.8333, 0.0703], ["C", 0.6667, 1.0, 0.0703], ["C", 0.8333, 0.3333, 0.0703], ["C", 0.0, 0.6667, 0.0703], ["C", 0.0, 0.1667, 0.0703], ["Si", 0.1667, 0.5, 0.1126], ["Si", 0.3333, 0.8333, 0.1126], ["Si", 0.1667, 1.0, 0.1126], ["Si", 0.3333, 0.3333, 0.1126], ["Si", 0.5, 0.6667, 0.1126], ["Si", 0.5, 0.1667, 0.1126], ["Si", 0.6667, 0.5, 0.1126], ["Si", 0.8333, 0.8333, 0.1126], ["Si", 0.6667, 1.0, 0.1126], ["Si", 0.8333, 0.3333, 0.1126], ["Si", 0.0, 0.6667, 0.1126], ["Si", 0.0, 0.1667, 0.1126], ["C", 0.1667, 0.6667, 0.1267], ["C", 0.3333, 0.0, 0.1267], ["C", 0.1667, 0.1667, 0.1267], ["C", 0.3333, 0.5, 0.1267], ["C", 0.5, 0.8333, 0.1267], ["C", 0.5, 0.3333, 0.1267], ["C", 0.6667, 0.6667, 0.1267], ["C", 0.8333, 0.0, 0.1267], ["C", 0.6667, 0.1667, 0.1267], ["C", 0.8333, 0.5, 0.1267], ["C", 0.0, 0.8333, 0.1267], ["C", 0.0, 0.3333, 0.1267], ["Si", 0.1667, 0.6667, 0.1689], ["Si", 0.3333, 0.0, 0.1689], ["Si", 0.1667, 0.1667, 0.1689], ["Si", 0.3333, 0.5, 0.1689], ["Si", 0.5, 0.8333, 0.1689], ["Si", 0.5, 0.3333, 0.1689], ["Si", 0.6667, 0.6667, 0.1689], ["Si", 0.8333, 0.0, 0.1689], ["Si", 0.6667, 0.1667, 0.1689], ["Si", 0.8333, 0.5, 0.1689], ["Si", 0.0, 0.8333, 0.1689], ["Si", 0.0, 0.3333, 0.1689], ["C", 1.0, 0.5, 0.1828], ["C", 0.1667, 0.8333, 0.1828], ["C", 0.0, 0.0, 0.1828], ["C", 0.1667, 0.3333, 0.1828], ["C", 0.3333, 0.6667, 0.1828], ["C", 0.3333, 0.1667, 0.1828], ["C", 0.5, 0.5, 0.1828], ["C", 0.6667, 0.8333, 0.1828], ["C", 0.5, 1.0, 0.1828], ["C", 0.6667, 0.3333, 0.1828], ["C", 0.8333, 0.6667, 0.1828], ["C", 0.8333, 0.1667, 0.1828], ["Si", 1.0, 0.5, 0.2252], ["Si", 0.1667, 0.8333, 0.2252], ["Si", 0.0, 0.0, 0.2252], ["Si", 0.1667, 0.3333, 0.2252], ["Si", 0.3333, 0.6667, 0.2252], ["Si", 0.3333, 0.1667, 0.2252], ["Si", 0.5, 0.5, 0.2252], ["Si", 0.6667, 0.8333, 0.2252], ["Si", 0.5, 1.0, 0.2252], ["Si", 0.6667, 0.3333, 0.2252], ["Si", 0.8333, 0.6667, 0.2252], ["Si", 0.8333, 0.1667, 0.2252], ["C", 0.1667, 0.6667, 0.2393], ["C", 0.3333, 0.0, 0.2393], ["C", 0.1667, 0.1667, 0.2393], ["C", 0.3333, 0.5, 0.2393], ["C", 0.5, 0.8333, 0.2393], ["C", 0.5, 0.3333, 0.2393], ["C", 0.6667, 0.6667, 0.2393], ["C", 0.8333, 0.0, 0.2393], ["C", 0.6667, 0.1667, 0.2393], ["C", 0.8333, 0.5, 0.2393], ["C", 0.0, 0.8333, 0.2393], ["C", 0.0, 0.3333, 0.2393], ["H", 0.1667, 0.6667, 0.2632], ["H", 0.3333, 0.0, 0.2632], ["H", 0.1667, 0.1667, 0.2632], ["H", 0.3333, 0.5, 0.2632], ["H", 0.5, 0.8333, 0.2632], ["H", 0.5, 0.3333, 0.2632], ["H", 0.6667, 0.6667, 0.2632], ["H", 0.8333, 0.0, 0.2632], ["H", 0.6667, 0.1667, 0.2632], ["H", 0.8333, 0.5, 0.2632], ["H", 0.0, 0.8333, 0.2632], ["H", 0.0, 0.3333, 0.2632], ["N", 0.8777, 0.5135, 0.6965], ["O", 0.829, 0.6477, 0.7449], ["O", 0.0859, 0.9264, 0.8424], ["O", 0.9194, 0.7959, 0.7951], ["O", 0.5981, 0.8765, 0.8035], ["O", 0.194, 0.3932, 0.8593], ["O", 0.8419, 0.9279, 0.8326], ["O", 0.6694, 0.3349, 0.9627], ["O", 0.7701, 0.969, 0.9155], ["Si", 0.9791, 0.9336, 0.8171], ["Si", 0.3412, 0.1481, 0.8992], ["O", 0.0377, 0.9878, 0.6513], ["Ti", 0.6142, 0.5072, 0.8346], ["O", 0.2862, 0.4603, 0.9164], ["N", 0.693, 0.0843, 0.7539], ["Si", 0.8239, 0.9997, 0.9498], ["O", 0.3121, 0.1352, 0.9655], ["Si", 0.334, 0.8692, 0.8989], ["Si", 0.3126, 0.321, 0.6637], ["O", 0.4617, 0.9991, 0.9644], ["N", 0.3461, 0.6844, 0.6497], ["O", 0.9991, 0.4497, 0.8352], ["Si", 0.4028, 0.4928, 0.7201], ["Si", 0.3404, 0.7737, 0.7252], ["Si", 0.7608, 0.5008, 0.7244], ["O", 0.1497, 0.0075, 0.7554], ["N", 0.6703, 0.3413, 0.6494], ["N", 0.8895, 0.2096, 0.8708], ["O", 0.9739, 0.0102, 0.9634], ["Si", 0.2767, 0.7691, 0.6713], ["O", 0.51, 0.3014, 0.8157], ["Si", 0.9048, 0.2746, 0.907], ["N", 0.284, 0.9845, 0.9152], ["O", 0.7684, 0.906, 0.7582], ["Si", 0.204, 0.8747, 0.8365], ["O", 0.6423, 0.8979, 0.864], ["O", 0.2009, 0.3233, 0.9649], ["N", 0.0083, 0.3441, 0.7003], ["Si", 0.9537, 0.5691, 0.8269], ["N", 0.5137, 0.9454, 0.9021], ["O", 0.2712, 0.8574, 0.7427], ["N", 0.3182, 0.1687, 0.6513], ["Si", 0.8487, 0.1915, 0.6891], ["O", 0.463, 0.7853, 0.7508], ["O", 0.9941, 0.6682, 0.9053], ["Si", 0.03, 0.51, 0.6885], ["N", 0.5105, 0.5256, 0.9595], ["O", 0.4591, 0.4606, 0.6488], ["N", 0.2345, 0.2245, 0.9027], ["Si", 0.6481, 0.1807, 0.6628], ["O", 0.5967, 0.1464, 0.8448], ["Si", 0.4153, 0.5887, 0.94], ["O", 0.8914, 0.5387, 0.7935], ["O", 0.4635, 0.4359, 0.8672], ["Si", 0.7511, 0.4972, 0.6705], ["O", 0.7968, 0.1218, 0.9655], ["Si", 0.2751, 0.0077, 0.735], ["Ti", 0.501, 0.3314, 0.7658], ["Si", 0.1408, 0.1431, 0.7692], ["O", 0.0609, 0.0884, 0.8012], ["N", 0.1858, 0.6554, 0.7013], ["O", 0.8229, 0.6727, 0.9635], ["O", 0.214, 0.0021, 0.7009], ["Si", 0.8472, 0.0672, 0.742], ["O", 0.11, 0.7153, 0.823], ["Si", 0.1697, 0.2859, 0.9304], ["O", 0.2466, 0.7133, 0.9167], ["O", 0.0252, 0.5139, 0.6509], ["N", 0.2852, 0.3352, 0.7007], ["N", 0.8175, 0.5628, 0.8518], ["Si", 0.4942, 0.7486, 0.6738], ["O", 0.8439, 0.0536, 0.7056], ["Si", 0.3094, 0.3845, 0.8812], ["O", 0.6375, 0.8151, 0.6521], ["Ti", 0.6804, 0.1085, 0.8748], ["O", 0.7222, 0.4901, 0.9138], ["O", 0.491, 0.2543, 0.9162], ["O", 0.0241, 0.5288, 0.9567], ["O", 0.5114, 0.0409, 0.6471], ["O", 0.6979, 0.8423, 0.965], ["Si", 0.6248, 0.1859, 0.7356], ["O", 0.3048, 0.2694, 0.7737], ["Si", 0.6697, 0.8406, 0.8317], ["O", 0.661, 0.5488, 0.7946], ["Si", 0.6058, 0.8566, 0.9007], ["N", 0.541, 0.693, 0.9154], ["O", 0.6463, 0.493, 0.6977], ["Si", 0.4521, 0.1505, 0.8335], ["N", 0.0358, 0.1887, 0.7471], ["Si", 0.6545, 0.3214, 0.9268], ["O", 0.1751, 0.3238, 0.6475], ["O", 0.1752, 0.8467, 0.9658], ["Si", 0.0765, 0.5924, 0.9213], ["Si", 0.8407, 0.616, 0.8888], ["O", 0.4884, 0.6348, 0.6989], ["O", 0.813, 0.6386, 0.649], ["Si", 0.6146, 0.9059, 0.7668], ["Si", 0.3121, 0.9921, 0.9521], ["O", 0.3392, 0.6469, 0.9634], ["O", 0.2773, 0.847, 0.8651], ["N", 0.805, 0.1739, 0.6523], ["N", 0.6862, 0.1881, 0.6995], ["N", 0.4467, 0.1452, 0.7428], ["Ti", 0.691, 0.6495, 0.9347], ["N", 0.4383, 0.8546, 0.6933], ["O", 0.6031, 0.6701, 0.8372], ["N", 0.1969, 0.8518, 0.6518], ["O", 0.9958, 0.2186, 0.9278], ["N", 0.6893, 0.3598, 0.7485], ["Si", 0.1359, 0.3291, 0.7211], ["Si", 0.189, 0.0009, 0.6655], ["O", 0.7922, 0.7315, 0.8987], ["O", 0.3379, 0.0008, 0.8166], ["O", 0.2582, 0.4823, 0.7377], ["O", 0.5083, 0.4815, 0.7444], ["Si", 0.034, 0.379, 0.8627], ["Si", 0.8265, 0.6374, 0.7805], ["N", 0.7341, 0.2365, 0.9118], ["O", 0.367, 0.146, 0.8639], ["N", 0.032, 0.4476, 0.8985]]}, "definitions": "The barrier for holes is the channel's valence edge less the insulator's, and that for electrons is the insulator's conduction edge less the channel's. By our own rule, the glass's valence edge passes over one filled level for every 20 anions, which in oxides usually puts it 0.2 to 0.7 eV under the highest, and with nitrogen can put it further. Its conduction edge passes over up to as many empty levels that are spread over fewer than ten atoms.", "run_times": ["r²SCAN and HSE06 on the channel's crystal (8 atoms): 8 s on 16 vCPUs (Intel Xeon).", "melt, quench and vibrations of the glass with PET-MAD, 6 runs (115 atoms): 1,601 to 1,998 s each on 4 vCPUs (Intel Xeon).", "r²SCAN relaxation of the glass in the DFT code, 6 runs (115 atoms): 264 to 386 s each on 16 vCPUs (Intel Xeon).", "levels of the glass in the DFT code, once with HSE06 and twice with dielectric-dependent PBE0, 6 runs (115 atoms): 275 to 444 s each on 16 vCPUs (Intel Xeon).", "melt and quench of the insulator on the channel with PET-MAD, 10 runs (288 atoms): 692 to 4,522 s each on 16 vCPUs (AMD EPYC, Intel Xeon).", "r²SCAN relaxation of the stack in the DFT code, 10 runs (384 atoms): 198 to 765 s each on 16 vCPUs (Intel Xeon)."]}